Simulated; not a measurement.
{"material": "amorphous SiO₂/largely crystalline HfO₂ with an oxide layer of 75% Yb and 25% Ta", "family": "dipole layers between amorphous silica and largely crystalline hafnia", "design": {"dopant": "Yb", "codopant": "Ta", "share": 25}, "added_cations_1e14_per_cm2": {"Ta": 1.81, "Yb": 5.44}, "method": "Learned potentials made this structure. NEP89 quenched the two films, and PET-MAD relaxed them, and then, with every mass set to 25 u, melted the middle of the stack at 5000 K, held it at 3200 K for 4.5 ps, cooled it to 1400 K in 9 ps and then to 100 K, and relaxed it. r²SCAN in VASP at 420 eV (PAW, Γ point, dipole correction) then relaxed it for up to 12 steps, towards 0.12 eV/Å. Atoms tagged 0 stayed where the potentials put them, and those tagged 2 moved as one body. A threshold shift is the vacuum step of a blank, which is the same stack with a layer of HfO₂, less this stack's. The learned potential is poor for open 4f shells, so it melted Lu in place of Yb, and only the DFT relaxation tells the two apart. There Yb is trivalent, with its 4f electrons held in the core, so their levels are left out of the gap. Our DFT code has no PAW file of Eu, Gd or Yb with 4f in the core, so VASP calculated these cells. The undoped ones are our DFT code's.", "check_against_measurements": "This method missed its check: for six elements, differences between mean shifts were 0.32 V off, where 0.25 was allowed and predicting no change gives 0.44. That supports a large change's direction, and not its size. The other quantities are unchecked. No measured shift was compared for Yb.", "limits": "There is no silicon channel, gate metal or fixed charge, and the layer was put at the interface by hand. The potentials have no explicit long-range electrostatics. PET-MAD's energies favour large dipoles more than r²SCAN's do, so it probably exaggerates differences between layers. The slab's free faces can set its gap. The melt's height is fixed by an assumed volume for each oxide, which the added thickness mostly repeats.", "note": "This is one small glass. Its step scatters from glass to glass by 0.6 to 1.2 V, depending on the layer, so only the mean of many is a prediction. A state's shares are of its weight inside VASP's PAW spheres, and another division would give other shares.", "zero_of_the_shifts": "The blank only adds HfO₂ to HfO₂, which should shift nothing, yet its vacuum step lies 0.26 ± 0.05 V from that of the stack with no layer, for an unknown cause. So the zero of these shifts is unsure by about that much, and those from the blank were mostly more negative than the measured ones.", "threshold_shift_of_all_cells_V": {"mean": 0.003, "standard_error": 0.075, "cells": 128, "mean_from_the_stack_with_no_layer": 0.268}, "r2SCAN": {"vacuum_step_hafnia_less_silica_eV": -0.968, "slab_gap_eV": 3.873, "highest_filled_state_shares": {"O": 0.94, "Si": 0.0, "Hf": 0.02, "Ta": 0.0, "Yb": 0.02}, "lowest_empty_state_shares": {"O": 0.14, "Si": 0.01, "Hf": 0.09, "Ta": 0.7, "Yb": 0.05}, "threshold_shift_V": -0.625, "largest_force_left_eV_per_angstrom": 0.117, "dopants": {"Ta": {"effective_coordination_number": 5.35, "oxygen_bond_angstrom": 1.956, "share_of_its_oxygens_on_Si": 0.55, "share_of_its_oxygens_on_Hf": 0.45}, "Yb": {"effective_coordination_number": 4.84, "oxygen_bond_angstrom": 2.177, "share_of_its_oxygens_on_Si": 0.43, "share_of_its_oxygens_on_Hf": 0.65}}, "Si_O_Si_bridges": 40, "oxygens_on_one_Si": 16, "O_O_bonds": 0}, "structure_from_the_learned_potentials": {"cell_angstrom": [10.5, 10.5, 29.0], "elements": "O O O Si O O Si O O Si Si Si O O Si Si O Si O Si O Si Si Si O O Si O Si O O O Si Si O O Si O O Si O O Si O O O O O O O O O O Si O Si Si O O Si O O O O O O O O Si O O O O O O O Hf Hf Hf Hf Hf Hf O Hf O Hf O O O O Hf O Hf O O O Hf O O Hf O O O O O O Hf Hf O O O O Hf Hf O O O O O O O O O O Hf O O O O O Hf Hf Hf Hf O Hf O Hf O O O O O Hf O Ta Yb O Yb O O O O O Ta O O Yb O Yb O O O Yb Yb O", "tags": "1001000010000011101111011111001000101000010000101111001100011000011101012112222121111112122211222211221111112121212121112122212122112222121212211111111111111111111111", "positions_angstrom": [[10.016, 10.034, 10.938], [1.394, 6.51, 7.424], [8.62, 4.161, 5.166], [0.617, 6.435, 10.939], [8.257, 10.079, 8.706], [5.277, 7.773, 5.638], [3.845, 8.242, 6.206], [9.301, 0.424, 6.604], [4.847, 8.271, 10.217], [4.896, 7.31, 8.917], [1.675, 0.043, 8.792], [8.517, 4.153, 8.294], [9.757, 8.275, 7.338], [2.667, 0.768, 7.755], [8.493, 10.058, 10.322], [7.12, 2.324, 10.994], [4.094, 1.679, 16.458], [6.628, 7.547, 6.492], [4.356, 5.856, 9.573], [0.856, 0.388, 11.47], [4.139, 2.027, 9.972], [7.519, 7.784, 12.124], [4.367, 3.67, 6.209], [4.305, 9.029, 15.454], [0.444, 7.682, 14.95], [9.994, 5.319, 11.546], [8.402, 5.039, 11.147], [1.285, 5.312, 14.227], [2.022, 5.938, 6.041], [6.277, 7.185, 8.059], [7.824, 8.672, 10.803], [3.202, 4.806, 6.074], [3.911, 0.792, 6.744], [8.727, 9.536, 7.255], [6.557, 2.672, 9.498], [3.847, 7.892, 7.81], [0.747, 6.16, 15.535], [3.892, 2.138, 5.786], [4.679, 3.568, 7.798], [0.535, 7.675, 8.144], [0.061, 2.708, 6.335], [5.844, 2.36, 11.975], [7.195, 4.681, 5.837], [7.486, 8.92, 6.424], [1.434, 8.998, 8.388], [0.747, 5.16, 5.324], [6.233, 8.256, 12.892], [3.81, 9.864, 5.963], [0.048, 7.077, 9.582], [7.807, 0.877, 10.975], [7.46, 6.172, 11.765], [3.494, 1.563, 12.6], [7.202, 4.192, 7.374], [10.064, 4.243, 5.986], [2.04, 6.331, 16.482], [3.543, 5.498, 10.933], [5.148, 2.332, 8.727], [7.341, 6.294, 5.775], [0.371, 0.977, 8.591], [4.275, 2.465, 11.538], [2.033, 0.117, 10.362], [2.702, 7.331, 5.452], [9.688, 4.899, 7.437], [8.979, 2.593, 8.411], [5.714, 4.137, 5.359], [1.912, 5.507, 10.672], [3.816, 6.442, 12.222], [8.286, 5.068, 9.569], [9.943, 1.676, 7.459], [1.327, 10.024, 12.788], [5.21, 1.019, 7.74], [3.783, 4.014, 11.561], [9.938, 0.818, 23.834], [3.287, 9.219, 16.67], [9.801, 1.968, 19.738], [1.189, 3.212, 21.818], [2.941, 4.629, 22.299], [1.188, 1.966, 23.406], [8.194, 7.211, 23.409], [9.795, 5.572, 18.433], [6.44, 4.63, 22.298], [8.06, 3.124, 19.75], [1.635, 2.493, 14.21], [8.303, 8.47, 19.556], [9.723, 10.192, 14.269], [2.835, 0.454, 17.704], [4.961, 6.967, 18.471], [8.2, 8.46, 21.826], [1.231, 4.708, 18.358], [1.19, 5.739, 22.019], [9.941, 9.875, 22.312], [1.192, 8.461, 21.826], [1.375, 3.106, 19.598], [6.829, 4.891, 15.835], [9.944, 8.507, 23.788], [2.94, 8.509, 23.782], [8.19, 1.964, 23.404], [2.938, 3.262, 23.774], [4.44, 5.643, 16.233], [3.214, 5.724, 18.084], [9.939, 3.26, 23.779], [4.689, 0.491, 22.015], [9.926, 9.716, 20.163], [7.982, 6.941, 18.25], [6.465, 9.12, 20.131], [4.115, 3.44, 14.558], [4.552, 8.597, 19.609], [5.261, 3.624, 16.204], [4.692, 5.743, 22.011], [9.469, 1.499, 16.63], [6.437, 3.26, 23.77], [3.051, 4.384, 20.139], [2.938, 9.877, 22.308], [0.086, 1.283, 15.017], [2.945, 6.066, 23.827], [8.472, 4.068, 18.053], [8.192, 0.487, 22.02], [9.836, 4.491, 20.182], [3.148, 1.859, 19.466], [4.697, 10.259, 18.479], [2.939, 0.821, 23.83], [2.673, 7.218, 19.344], [1.188, 0.489, 22.021], [4.687, 3.217, 21.815], [6.439, 9.878, 22.307], [6.496, 1.911, 19.154], [6.441, 6.067, 23.826], [1.094, 9.746, 18.141], [8.196, 3.212, 21.818], [8.192, 5.74, 22.015], [10.052, 0.567, 18.38], [4.766, 3.006, 19.753], [4.688, 1.967, 23.4], [4.693, 7.213, 23.405], [9.94, 6.065, 23.831], [9.941, 4.626, 22.303], [8.259, 9.953, 18.15], [1.192, 7.212, 23.41], [6.438, 4.292, 20.244], [6.442, 8.509, 23.779], [2.881, 9.653, 20.229], [4.691, 8.465, 21.823], [6.437, 0.82, 23.828], [1.22, 8.508, 19.736], [1.91, 0.643, 15.698], [0.006, 8.674, 13.445], [6.423, 0.419, 17.442], [0.886, 7.521, 12.075], [0.442, 3.638, 12.894], [6.731, 2.227, 16.27], [9.964, 5.526, 16.298], [9.582, 2.922, 14.288], [8.856, 7.909, 13.046], [4.497, 4.006, 18.044], [3.294, 1.579, 14.593], [0.512, 1.91, 11.743], [8.123, 3.496, 11.58], [8.433, 3.525, 16.0], [10.152, 7.247, 19.49], [3.424, 5.754, 14.366], [4.243, 10.327, 14.387], [5.819, 8.832, 16.107], [3.867, 7.836, 14.415], [6.306, 6.799, 16.839], [4.331, 8.533, 12.275], [1.204, 1.808, 18.032]]}, "structure_after_r2SCAN": {"cell_angstrom": [10.5, 10.5, 29.0], "elements": "O O O Si O O Si O O Si Si Si O O Si Si O Si O Si O Si Si Si O O Si O Si O O O Si Si O O Si O O Si O O Si O O O O O O O O O O Si O Si Si O O Si O O O O O O O O Si O O O O O O O Hf Hf Hf Hf Hf Hf O Hf O Hf O O O O Hf O Hf O O O Hf O O Hf O O O O O O Hf Hf O O O O Hf Hf O O O O O O O O O O Hf O O O O O Hf Hf Hf Hf O Hf O Hf O O O O O Hf O Ta Yb O Yb O O O O O Ta O O Yb O Yb O O O Yb Yb O", "tags": "1001000010000011101111011111001000101000010000101111001100011000011101012112222121111112122211222211221111112121212121112122212122112222121212211111111111111111111111", "positions_angstrom": [[9.978, 10.016, 10.929], [1.394, 6.51, 7.424], [8.62, 4.161, 5.166], [0.592, 6.482, 10.944], [8.257, 10.079, 8.706], [5.277, 7.773, 5.638], [3.845, 8.242, 6.206], [9.301, 0.424, 6.604], [4.861, 8.283, 10.206], [4.896, 7.31, 8.917], [1.675, 0.043, 8.792], [8.517, 4.153, 8.294], [9.757, 8.275, 7.338], [2.667, 0.768, 7.755], [8.455, 10.039, 10.319], [7.118, 2.322, 10.984], [4.113, 1.675, 16.334], [6.628, 7.547, 6.492], [4.315, 5.868, 9.546], [0.804, 0.402, 11.424], [4.134, 2.018, 9.953], [7.474, 7.754, 12.101], [4.367, 3.67, 6.209], [4.316, 9.034, 15.37], [0.437, 7.666, 14.909], [9.943, 5.394, 11.535], [8.37, 5.056, 11.126], [1.253, 5.337, 13.966], [2.022, 5.938, 6.041], [6.277, 7.185, 8.059], [7.8, 8.644, 10.786], [3.202, 4.806, 6.074], [3.911, 0.792, 6.744], [8.727, 9.536, 7.255], [6.561, 2.665, 9.484], [3.847, 7.892, 7.81], [0.764, 6.098, 15.331], [3.892, 2.138, 5.786], [4.679, 3.568, 7.798], [0.535, 7.675, 8.144], [0.061, 2.708, 6.335], [5.837, 2.402, 11.957], [7.195, 4.681, 5.837], [7.486, 8.92, 6.424], [1.434, 8.998, 8.388], [0.747, 5.16, 5.324], [6.203, 8.267, 12.866], [3.81, 9.864, 5.963], [0.028, 7.081, 9.566], [7.768, 0.855, 10.982], [7.376, 6.144, 11.744], [3.488, 1.526, 12.514], [7.202, 4.192, 7.374], [10.064, 4.243, 5.986], [2.138, 6.166, 16.184], [3.504, 5.512, 10.91], [5.148, 2.332, 8.727], [7.341, 6.294, 5.775], [0.371, 0.977, 8.591], [4.266, 2.48, 11.51], [2.014, 0.055, 10.371], [2.702, 7.331, 5.452], [9.688, 4.899, 7.437], [8.979, 2.593, 8.411], [5.714, 4.137, 5.359], [1.865, 5.513, 10.682], [3.787, 6.48, 12.169], [8.266, 5.088, 9.546], [9.943, 1.676, 7.459], [1.184, 10.176, 12.853], [5.21, 1.019, 7.74], [3.756, 4.024, 11.516], [9.981, 0.815, 23.588], [3.305, 9.216, 16.594], [9.774, 1.949, 19.538], [1.232, 3.208, 21.572], [2.984, 4.625, 22.053], [1.232, 1.963, 23.16], [8.238, 7.207, 23.163], [9.829, 5.565, 18.234], [6.484, 4.626, 22.053], [8.089, 3.115, 19.526], [1.628, 2.498, 14.057], [8.357, 8.474, 19.329], [9.575, 10.121, 14.282], [2.865, 0.469, 17.616], [5.029, 6.953, 18.282], [8.243, 8.457, 21.581], [1.275, 4.748, 18.158], [1.233, 5.736, 21.773], [9.984, 9.871, 22.066], [1.235, 8.457, 21.58], [1.413, 3.16, 19.396], [6.89, 4.868, 15.638], [9.988, 8.504, 23.542], [2.983, 8.506, 23.536], [8.233, 1.96, 23.158], [2.981, 3.258, 23.528], [4.545, 5.648, 16.086], [3.291, 5.707, 17.889], [9.982, 3.256, 23.533], [4.732, 0.487, 21.769], [9.97, 9.707, 19.943], [8.041, 6.936, 18.038], [6.514, 9.101, 19.88], [4.101, 3.454, 14.449], [4.598, 8.607, 19.364], [5.319, 3.622, 16.031], [4.735, 5.74, 21.765], [9.565, 1.53, 16.442], [6.481, 3.257, 23.524], [3.103, 4.412, 19.903], [2.981, 9.874, 22.062], [0.1, 1.241, 14.802], [2.988, 6.063, 23.581], [8.511, 4.07, 17.851], [8.235, 0.484, 21.774], [9.904, 4.48, 19.954], [3.189, 1.88, 19.309], [4.761, 10.307, 18.315], [2.983, 0.817, 23.584], [2.704, 7.242, 19.044], [1.231, 0.485, 21.775], [4.73, 3.213, 21.57], [6.483, 9.874, 22.062], [6.541, 1.911, 18.938], [6.485, 6.063, 23.58], [1.122, 9.771, 17.953], [8.239, 3.208, 21.572], [8.236, 5.736, 21.769], [10.092, 0.578, 18.189], [4.829, 2.98, 19.536], [4.732, 1.963, 23.154], [4.736, 7.21, 23.16], [9.984, 6.061, 23.586], [9.985, 4.623, 22.058], [8.322, 9.952, 17.93], [1.235, 7.208, 23.164], [6.474, 4.286, 20.013], [6.486, 8.505, 23.533], [2.918, 9.654, 19.978], [4.734, 8.462, 21.577], [6.481, 0.817, 23.582], [1.259, 8.499, 19.506], [1.899, 0.652, 15.591], [-0.068, 8.678, 13.432], [6.48, 0.393, 17.239], [0.897, 7.629, 12.015], [0.454, 3.64, 12.736], [6.769, 2.22, 16.087], [10.003, 5.451, 16.104], [9.59, 2.862, 14.082], [8.826, 7.821, 13.013], [4.537, 3.978, 17.844], [3.279, 1.574, 14.511], [0.484, 1.946, 11.543], [8.139, 3.497, 11.528], [8.488, 3.496, 15.805], [10.2, 7.25, 19.251], [3.432, 5.745, 14.291], [4.227, 10.311, 14.283], [5.847, 8.866, 15.995], [3.886, 7.828, 14.349], [6.374, 6.791, 16.642], [4.306, 8.578, 12.254], [1.244, 1.826, 17.907]]}, "run_times": ["melt and quench of 2 cells with the learned potential PET-MAD, 64 runs (166 atoms): 2,061 to 5,567 s each on 4 vCPUs (AMD EPYC, Intel Xeon).", "r²SCAN relaxation in VASP, 128 runs (166 atoms): 935 to 7,889 s each on 16 vCPUs (AMD EPYC, Intel Xeon).", "HSE06 single point in VASP, 4 runs (166 atoms): 1,552 to 1,945 s each on 16 vCPUs (AMD EPYC)."]}